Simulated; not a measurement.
{"step": "Cu(iPr-amd)* → Cu* + iPr-amd*", "abbreviations": {"iPr-amd": "N,N'-diisopropylacetamidinate, C8H17N2"}, "face": "θ-CuAl₂(101)", "about": "Part of a network of reactions for the thermal atomic layer deposition of CuAl2 on itself. The slab was cut from the crystal at rev-vdW-DF2's lattice (a = 6.044, c = 4.870 Å), and is 6.3 Å thick, with its lowest 42% of atoms held and Al and Cu outermost. In rev-vdW-DF2 its surface energy is 20% above that of the lowest face that was tried, (001), at chemical potentials midway between those of the film's equilibria with its two neighbouring solids. In rev-vdW-DF2's tests of this slab with Cl, CO and an adatom, a finer k-mesh than the energies' moved an energy of adsorption by up to 0.03 eV (2.5%), a wider cell (where the site was the same) by 0.01 eV (1.1%), and more held layers by 0.11 eV (10.4%), where the percentages are of those energies' mean size. By rev-vdW-DF2's static energies this ending would take up more Al even at the film's Al-poor limit, so a lone fragment here binds to a face that would probably be partly covered. The film is taken to be this form of the crystal, though it may grow in another, or be amorphous.", "method": "Plane-wave PAW DFT in our DFT code. rev-vdW-DF2 made the structures and vibrations, from starts that learned potentials proposed, and r²SCAN+rVV10, optB88-vdW and RPBE are single points on those structures. optB88-vdW is close kin to rev-vdW-DF2, so their agreement shows little, and RPBE has no dispersion, so it binds large fragments too weakly. A star marks what is adsorbed. Each fragment is alone in its cell on a clean face, where a film that grows is crowded and rough. Energies are electronic, with no zero-point energy unless they say so. The slab is Al64Cu32, with its lowest 40 atoms held, in a cell of 1.88 nm² by 25 Å, with a dipole correction. Its k-mesh is 2×2 shifted for structures and 2×2 shifted for energies, which are extrapolated from a Gaussian smearing of 0.2 eV. Each energy had a search for lower electronic states. rev-vdW-DF2's also tested for a magnet, and the other methods have spin only where it found one. Wavenumbers are with the slab held still, so by the reduced mass the stretch of a bond to one of its atoms is too low, by up to about half where that atom is much the lighter. Reactants and products are each at their lowest found, and apart, from runs that aren't among those timed here. For a metal complex that any cycle doses, a whole silane, H2, O2, O3 and N2O, that is only among the forms in which it lands from the gas. Free molecules and solids were relaxed in rev-vdW-DF2 too, in cells and meshes of their own, and each method has one cutoff for them and the slab. Atoms count as bonded within 1.22 times the sum of their covalent radii plus 0.1 Å, and hollows of different stacking aren't told apart.", "search": "The learned potential PET-MAD began 32 scans, and refined the lowest, which it also tried at 24 other places. Another learned potential climbed from 32 copies of the lowest tops. DFT tried 3 of the lowest paths, and a lower one may exist. Moves between sites and conformers are taken to be faster than the step. One calculator jumped between all these structures, which is the likely cause of any warning on its trajectory's energy.", "known_errors": ["Against 15 barriers of small molecules on Ru, Rh, Ir and NiAl, derived from measurements (three are those of functionals that match molecular beams, one of them RPBE), the mean absolute error was 0.41 eV (46% of the mean size) in rev-vdW-DF2, 0.50 (55%) in r²SCAN+rVV10, 0.35 (39%) in optB88-vdW and 0.16 (18%) in RPBE. On average rev-vdW-DF2 put the 7 from the gas 0.56 eV (77%) too low, the 5 splittings on the surface 0.29 eV (31%) too low and the 3 recombinations 0.28 eV (22%) too high. In rev-vdW-DF2, 29 differences between them of over 0.2 eV (0.87 on average) were 58% off, and 86% had the right sign. So rev-vdW-DF2 missed our pass mark (0.2 eV and 25%, with differences under 50% off and 85% right in sign). RPBE met it. Trends between faces are barely tested. No measured case had a halogen, a precursor or a large ligand, or was on Mo or a silicide.", "In all 26 whole reactions that were checked against tabulated enthalpies (of metal halides, carbonyls and RuO₄), all four methods put the way from the gaseous precursor to the film too far uphill, by a mean 1.6 to 1.9 eV a molecule (47% to 57% of the mean size). Their spread doesn't show this error, and how it's shared among the steps is unknown.", "A random 162 steps were searched again on PET-MAD alone, about three times as hard and from another seed. In rev-vdW-DF2 its top was over 0.1 eV lower (about 14% of a typical barrier) in 24, and that much higher in 11. Only 10 of the lower ones were converged saddles that lead to the products, and those were at most 0.5 eV lower.", "As a test of the program alone, VASP made r²SCAN+rVV10 single points on the same structures for 1099 steps of smaller fragments without spin. Its barriers differed from our DFT code's by a mean 0.004 eV (0.6% of their mean size), and by at most 0.03."], "outcome": "The top is a saddle that was converged on DFT's forces, with a negative curvature along its mode. DFT relaxations from its two sides gave the structures before and after it. Those could stop at 0.05 eV/Å, so either may be a shelf and no true minimum.", "top_above_the_reactants_eV": {"rev-vdW-DF2": 0.48, "r²SCAN+rVV10": 0.61, "optB88-vdW": 0.42, "RPBE": 0.43, "range": "0.19 eV, 39% of their mean size (0.19 eV without RPBE)"}, "top_above_the_free_molecule_eV": {"rev-vdW-DF2": -3.99, "r²SCAN+rVV10": -4.52, "optB88-vdW": -4.11, "RPBE": -2.23, "range": "2.29 eV, 62% of their mean size (0.53 eV without RPBE)", "signs": "agree"}, "reaction_energy_eV": {"rev-vdW-DF2": 0.0, "r²SCAN+rVV10": 0.11, "optB88-vdW": -0.03, "RPBE": -0.07, "range": "0.18 eV, of values near zero (0.14 eV without RPBE)", "signs": "differ, but only by RPBE's"}, "rates": {"about": "By transition-state theory, at kT/h over the highest in free energy of the top and the two sides, with no tunnelling, diffusion or count of equivalent paths. Where two fragments meet, a constant is per site, and is to be multiplied by both coverages. The adsorbate's atoms vibrate harmonically on a rigid slab, with imaginary modes and those under 50 cm⁻¹ raised to that, which understates the entropy of what is loosely bound.", "°C": [200, 300, 400], "forward": {"rev-vdW-DF2_zero_point_change_to_the_top_eV": -0.03, "rev-vdW-DF2_prefactor_over_the_top_at_300_°C_per_s": "4.1e+12", "log10_rate_constant_per_s": {"rev-vdW-DF2": [7.9, 8.7, 9.3], "r²SCAN+rVV10": [6.4, 7.5, 8.3], "optB88-vdW": [8.5, 9.2, 9.7], "RPBE": [8.4, 9.1, 9.7], "range": [2.1, 1.7, 1.4], "range_without_RPBE": [2.1, 1.7, 1.4]}}, "backward": {"rev-vdW-DF2_zero_point_change_to_the_top_eV": 0.0, "rev-vdW-DF2_prefactor_over_the_top_at_300_°C_per_s": "3.6e+11", "log10_rate_constant_per_s": {"rev-vdW-DF2": [6.5, 7.4, 8.0], "r²SCAN+rVV10": [6.2, 7.1, 7.8], "optB88-vdW": [6.8, 7.7, 8.2], "RPBE": [6.3, 7.2, 7.9], "range": [0.6, 0.6, 0.4], "range_without_RPBE": [0.6, 0.6, 0.4]}}, "from_the_gas": {"about": "Of an ideal gas that is trapped at every collision, and then either leaves or takes this step, on 15 sites a nm².", "collisions_per_site_and_s_at_10_Pa": [5600.0, 5100.0, 4700.0], "log10_chance_per_collision": {"rev-vdW-DF2": [0.0, 0.0, 0.0], "r²SCAN+rVV10": [0.0, 0.0, 0.0], "optB88-vdW": [0.0, 0.0, 0.0], "RPBE": [0.0, 0.0, 0.0], "range": [0.0, 0.0, 0.0], "range_without_RPBE": [0.0, 0.0, 0.0]}}}, "in_rev-vdW-DF2": {"apart": {"Cu(iPr-amd)*": "Cu to 5 Al and 1 Cu; N to 1 Al and 1 Cu", "Cu*": "Cu to 5 Al and 1 Cu", "iPr-amd*": "C to 1 Al; N to 1 Al and 1 Cu; N to 1 Al"}, "along_the_path": {"before": {"eV_against_the_top_on_the_structures_mesh": -0.48, "parting_Cu1–N7_Å": 2.0, "bonded": "Cu to 5 Al and 1 Cu; N to 1 Al and 1 Cu"}, "top": {"eV_against_the_top_on_the_structures_mesh": 0.0, "parting_Cu1–N7_Å": 2.7, "bonded": "Cu to 5 Al and 1 Cu; C to 1 Al; N to 1 Al; N to 1 Al and 1 Cu"}, "after": {"eV_against_the_top_on_the_structures_mesh": 0.0, "parting_Cu1–N7_Å": 2.93, "bonded": "Cu to 5 Al and 2 Cu; C to 1 Al; N to 1 Al; N to 1 Al and 1 Cu"}}, "at_the_top": {"bonds_to_the_slab_Å": {"Cu1–Al(s)": [2.32, 2.48, 2.56, 2.6, 2.65], "Cu1–Cu(s)": [2.55], "C6–Al(s)": [2.46], "N7–Al(s)": [2.09], "N18–Al(s)": [1.98], "N18–Cu(s)": [2.23]}, "own_bonds_Å": {"C2–C6": 1.5, "C6–N7": 1.32, "N7–C8": 1.48, "C8–C10": 1.53, "C8–C14": 1.53, "C6–N18": 1.38, "N18–C19": 1.49, "C19–C21": 1.53, "C19–C25": 1.53}, "bader_charge_e": -1.95, "bader_charges_e": {"Cu1": -1.04, "C2": 0.01, "C6": 0.95, "N7": -1.29, "C8": 0.35, "C10": 0.02, "C14": 0.01, "N18": -1.32, "C19": 0.33, "C21": 0.0, "C25": 0.01}, "work_function_eV": {"clean": 4.58, "with_it": 3.71}, "d_band_centre_of_the_bonded_atoms_when_clean_eV": -3.3, "largest_move_of_a_slab_atom_Å": 0.66, "wavenumbers_cm-1": "24 46 57 79 103 109 123 126 136 144 153 171 186 190 197 218 228 249 262 287 315 365 390 405 461 470 531 600 663 773 796 859 896 901 907 919 929 976 1008 1043 1099 1110 1115 1135 1152 1167 1261 1278 1304 1331 1338 1347 1350 1360 1367 1368 1405 1420 1423 1427 1431 1432 1438 1444 1449 1451 1496 2837 2900 2927 2930 2933 2937 2959 2990 2994 2996 3002 3006 3013 3018 3019 3023 3070", "structure_Å": "Cu1 0.00 0.00 0.10; C2 -1.91 -2.13 3.84; H3 -2.71 -1.96 4.58; H4 -0.95 -1.96 4.33; H5 -1.97 -3.17 3.52; C6 -2.09 -1.23 2.65; N7 -1.39 -0.13 2.41; C8 -0.48 0.43 3.43; H9 -0.94 0.22 4.41; C10 -0.42 1.95 3.26; H11 -1.43 2.39 3.26; H12 0.07 2.22 2.32; H13 0.16 2.39 4.09; C14 0.92 -0.19 3.41; H15 0.89 -1.29 3.49; H16 1.51 0.20 4.25; H17 1.44 0.05 2.47; N18 -3.00 -1.49 1.64; C19 -4.38 -1.85 2.05; H20 -4.93 -1.86 1.08; C21 -4.57 -3.23 2.68; H22 -3.94 -3.99 2.19; H23 -4.36 -3.24 3.75; H24 -5.62 -3.54 2.55; C25 -5.01 -0.76 2.91; H26 -4.52 -0.68 3.90; H27 -6.08 -0.97 3.08; H28 -4.95 0.23 2.42; Al(s) 0.71 0.22 -2.10; Al(s) 0.21 -2.45 -0.63; Al(s) -0.29 2.47 -0.66; Cu(s) 2.30 -1.02 -0.29; Al(s) -2.42 0.11 0.61; Al(s) 2.21 1.46 -0.01; Cu(s) -2.36 -2.66 -0.15"}}, "notes": ["Whatever has over nine atoms other than H is in a wider cell than the rest. Each energy is taken against its own cell's clean slab."], "doubts": ["Some of these results are doubtful; see the notes after them."], "notes_on_the_results": {"doubts": ["On a rigid slab the saddle has no imaginary mode, so its lowest one is left out of the rates."]}, "run_times": ["a search for a fragment's poses with the learned potential PET-MAD (124 atoms): 2,169 s on 16 vCPUs (Intel Xeon).", "a search for a step's saddles with the learned potential PET-MAD (124 atoms): 2,137 s on 16 vCPUs (AMD EPYC).", "rev-vdW-DF2 search for a saddle and its ends in our DFT code, with the learned potential PET-MAD choosing the steps (124 atoms): 1,171 s on 16 vCPUs (AMD EPYC).", "rev-vdW-DF2 relaxation of a slab in our DFT code (96 atoms): 142 s on 16 vCPUs (Intel Xeon).", "rev-vdW-DF2 single point on a slab in our DFT code, with a search for lower electronic states, 3 runs (96 to 124 atoms): 40 to 200 s each on 16 vCPUs (Intel Xeon).", "r²SCAN+rVV10 single point on a slab in our DFT code, with a search for lower electronic states, 2 runs (96 to 124 atoms): 136 to 273 s each on 16 vCPUs (Intel Xeon).", "optB88-vdW single point on a slab in our DFT code, with a search for lower electronic states, 2 runs (96 to 124 atoms): 31 to 83 s each on 16 vCPUs (AMD EPYC, Intel Xeon).", "RPBE single point on a slab in our DFT code, with a search for lower electronic states, 2 runs (96 to 124 atoms): 27 to 106 s each on 16 vCPUs (AMD EPYC, Intel Xeon).", "searches for saddles and their ends with a learned potential, and not DFT (124 atoms): 79 s on one shared H100.", "rev-vdW-DF2 force constants of an adsorbate by finite differences in our DFT code, 5 runs (124 atoms): 909 to 1,692 s each on 16 vCPUs (AMD EPYC, Intel Xeon)."]}